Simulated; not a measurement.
{"fragment": "SiClCH3", "formula": "SiCH3Cl", "face": "PtSi(011)", "about": "Part of a network of reactions for the thermal atomic layer deposition of PtSi on itself. The slab was cut from the crystal at rev-vdW-DF2's lattice (a = 5.657, b = 3.626, c = 5.967 Å), and is 8.2 Å thick, with its lowest 50% of atoms held and Si outermost. In rev-vdW-DF2 it had the lowest surface energy of 37 endings of 9 low-index faces that aren't polar, each in its smallest cell, at chemical potentials midway between those of the film's equilibria with its two neighbouring solids. In rev-vdW-DF2's tests of this slab with Cl, CO and an adatom, a finer k-mesh than the energies' moved an energy of adsorption by up to 0.02 eV (1.4%), and more held layers by 0.11 eV (9.7%), where the percentages are of those energies' mean size.", "method": "Plane-wave PAW DFT. rev-vdW-DF2 made the structures and vibrations, from starts that learned potentials proposed, and r²SCAN+rVV10, optB88-vdW and RPBE are single points on those structures. optB88-vdW is close kin to rev-vdW-DF2, so their agreement shows little, and RPBE has no dispersion, so it binds large fragments too weakly. A star marks what is adsorbed. Each fragment is alone in its cell on a clean face, where a film that grows is crowded and rough. Energies are electronic, with no zero-point energy unless they say so. The slab is Pt48Si48, with its lowest 48 atoms held, in a cell of 1.58 nm² by 25 Å, with a dipole correction. Its k-mesh is 2×2 shifted for structures and 2×2 shifted for energies, which are extrapolated from a Gaussian smearing of 0.2 eV. Each energy had a search for lower electronic states. rev-vdW-DF2's also tested for a magnet, and the other methods have spin only where it found one. Free molecules and solids were relaxed in rev-vdW-DF2 too, in cells and meshes of their own, and each method has one cutoff for them and the slab. Atoms count as bonded within 1.22 times the sum of their covalent radii plus 0.1 Å, and hollows of different stacking aren't told apart. Wavenumbers are with the slab held still, so by the reduced mass the stretch of a bond to one of its atoms is too low, by up to about half where that atom is much the lighter.", "search": "The learned potential PET-MAD relaxed 112 starts, which were made by docking it at random sites. It then tried 64 changes to the lowest. Another learned potential relaxed 144 more starts. DFT relaxed 5 of the proposed structures.", "known_errors": ["Against 9 binding energies of H, O and small molecules on Ru, Rh and Ir, derived from measurements, the mean absolute error was 0.33 eV (29% of the mean size) in rev-vdW-DF2, 0.49 (43%) in r²SCAN+rVV10, 0.33 (29%) in optB88-vdW and 0.29 (25%) in RPBE. In rev-vdW-DF2, all of them were too strong. RPBE's error is mostly that of NH₃ and two alkanes, which it binds too weakly or not at all. In rev-vdW-DF2, 7 differences between them of over 0.2 eV (0.61 on average) were 25% off, and 100% had the right sign. So rev-vdW-DF2 missed our pass mark (0.2 eV and 25%, with differences under 50% off and 85% right in sign). Trends between faces are barely tested. No measured case had a halogen, a precursor or a large ligand, or was on Mo or a compound.", "A random 75 early fragments were searched again, about three times as hard and from another seed. In rev-vdW-DF2 that found a state over 0.1 eV lower (3% of a mean formation energy) in 6 of them, by at most 0.8 eV. The larger ones among them had had about 50 to 65 starts on PET-MAD, where later ones have 112."], "first_starts_that_became_something_else_on_PET-MAD": {"SiCH3* + Cl*": 5}, "formation_energy_eV": {"reaction": "CH4(g) + SiH4(g) + HCl(g) → SiClCH3* + 3 H2(g)", "rev-vdW-DF2": -1.31, "r²SCAN+rVV10": -1.33, "optB88-vdW": -1.33, "RPBE": -0.45, "range": "0.88 eV, 80% of their mean size (0.02 eV without RPBE)", "signs": "agree"}, "in_rev-vdW-DF2": {"bonded": "Si to 2 Pt and 1 Si", "bonds_to_the_slab_Å": {"Si5–Si(s)": [2.46], "Si5–Pt(s)": [2.48, 3.01]}, "own_bonds_Å": {"C1–H2": 1.1, "C1–H3": 1.1, "C1–H4": 1.1, "C1–Si5": 1.88, "Si5–Cl6": 2.12}, "bader_charge_e": 0.34, "bader_charges_e": {"C1": -0.71, "H2": 0.03, "H3": 0.03, "H4": 0.02, "Si5": 1.71, "Cl6": -0.75}, "work_function_eV": {"clean": 5.07, "with_it": 5.05}, "d_band_centre_of_the_bonded_atoms_when_clean_eV": -3.4, "largest_move_of_a_slab_atom_Å": 0.34, "wavenumbers_cm-1": "52 77 114 120 143 182 250 256 446 675 743 780 1217 1390 1392 2939 3019 3031", "poses_and_their_eV_above_it_on_the_structures_mesh": [["Si to 2 Pt and 1 Si", 0.0], ["Si to 2 Si", 0.04], ["Si to 2 Si", 0.05]], "structure_Å": "C1 0.00 0.00 2.42; H2 0.83 -0.39 3.02; H3 -0.84 0.22 3.09; H4 0.32 0.92 1.92; Si5 -0.50 -1.32 1.17; Cl6 -0.80 -3.03 2.38; Pt(s) -0.80 0.40 -1.28; Pt(s) 1.16 -1.67 -0.64; Si(s) -2.61 -0.89 -0.01"}, "run_times": ["a search for a fragment's poses with the learned potential PET-MAD (102 atoms): 427 s on 16 vCPUs (AMD EPYC).", "relaxations with a learned potential, and not DFT (102 atoms): 20 s on one shared H100.", "rev-vdW-DF2 relaxation of a slab, 6 runs (96 to 102 atoms): 43 to 373 s each on 16 vCPUs (AMD EPYC, Intel Xeon).", "rev-vdW-DF2 single point on a slab, with a search for lower electronic states, 4 runs (96 to 102 atoms): 25 to 858 s each on 16 vCPUs (AMD EPYC, Intel Xeon).", "r²SCAN+rVV10 single point on a slab, with a search for lower electronic states, 2 runs (96 to 102 atoms): 137 to 173 s each on 16 vCPUs (AMD EPYC).", "optB88-vdW single point on a slab, with a search for lower electronic states, 2 runs (96 to 102 atoms): 42 to 143 s each on 16 vCPUs (AMD EPYC, Intel Xeon).", "RPBE single point on a slab, with a search for lower electronic states, 2 runs (96 to 102 atoms): 25 to 146 s each on 16 vCPUs (AMD EPYC, Intel Xeon).", "rev-vdW-DF2 force constants of an adsorbate by finite differences in the DFT code (102 atoms): 1,196 s on 16 vCPUs (Intel Xeon)."]}